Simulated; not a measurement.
{"formula": "La2O2S", "space_group": "P-3m1", "property": "lattice thermal conductivity", "of": {"temperature_K": 300}, "method": {"name": "the phonons' Boltzmann equation with three-phonon, four-phonon and isotope scattering, and wave-like tunnelling between branches, on forces from r²SCAN", "program": "The DFT code, phono3py 4.13 and FourPhonon 1.3, with our own scripts for the force constants", "known_error": "In our test of r²SCAN near 300 K on 44 crystals that are bonded in three dimensions, it lay typically 13% above single crystals' measured values and 50% above polycrystals', and one in ten was off by a factor of 2."}, "notes": ["The crystal is taken as perfectly ordered, and any mixing of its elements on one kind of site, as in a solid solution, would usually lower the conductivity, and greatly if their masses differ widely.", "The conductivity is a mean over directions, for the perfect lattice as it is at 0 K, whether or not that survives to this temperature.", "The force constants were fitted to the forces in 114 randomly displaced supercells, with Born charges found by perturbation theory with r²SCAN.", "The strongest bonds set the cubic forces' share, which says little of a loosely held atom.", "The carriers' medians are weighted by the heat that each mode carries, and that of the free path needn't be the product of the other two. These medians follow whichever modes still carry the heat, so more scattering can raise them.", "Branches are counted from the lowest at each wavevector.", "The phonons' mesh has 2,601 wavevectors, and a listed mode's share of the heat is that of all its equivalent wavevectors together. The modes nearest Γ also stand for the longer waves that the mesh misses, so their shares, and those of the lowest frequencies, depend on the mesh.", "Tunnelling between branches is in the conductivity, and is left out of the shares of the heat and of the medians.", "The grains' walls are taken to scatter every phonon. The values by axis within one grain have the bulk crystal's tunnelling.", "Wavevectors q are in the reciprocal axes of the conventional cell.", "The remaining notes are on the crystal's structure and ground state.", "The gap in r²SCAN is typically 20 to 30% too narrow, by our tests."], "structure": {"cell": {"a": 4.059, "c": 6.963}, "sites": [["La", "2d", "1/3", "2/3", 0.2807], ["O", "2d", "1/3", "2/3", 0.6277], ["S", "1a", 0, 0, 0]], "relaxed_in": "r²SCAN", "starting_structure": "a measured one from the Crystallography Open Database"}, "values": {"conductivity_W_per_m_K": 11, "conductivity_by_axis_W_per_m_K": {"a": 12, "b": 12, "c": 8.6}, "isotopically_pure_conductivity_W_per_m_K": 11, "conductivity_in_100_nm_grains_W_per_m_K": 6.0, "conductivity_by_axis_within_one_100_nm_grain_W_per_m_K": {"a": 6.9, "b": 6.9, "c": 4.1}, "frequency_below_which_heat_is_carried_in_100_nm_grains_cm-1": {"50%": 82, "90%": 159}, "percent_of_heat_by_the_lowest_three_branches_in_100_nm_grains": 75, "lattice_thermal_diffusivity_mm2_per_s": 5.8, "isochoric_heat_capacity_MJ_per_m3_K": 1.85, "heat_carriers": {"median_free_path_nm": 74, "median_speed_km_per_s": 2.8, "median_lifetime_ps": 25, "percent_of_heat_capacity_that_carries_half_the_heat": 1.3}, "frequency_below_which_heat_is_carried_cm-1": {"50%": 60, "90%": 132}, "percent_of_heat_by_frequency_cm-1": {"0 to 20": 3, "20 to 40": 26, "40 to 60": 22, "60 to 80": 17, "80 to 100": 13, "100 to 120": 7, "120 to 140": 5, "140 to 160": 3, "160 to 180": 1, "over 180": 5}, "percent_of_heat_by_branch": {"1": 33, "2": 24, "3": 28, "4": 5, "5": 5, "6": 1, "7 to 15": 4}, "modes_that_carry_the_most_heat": [{"branch": 3, "at": "q = (1/17, 0, 0)", "equivalent_wavevectors": 6, "frequency_cm-1": 30, "speed_km_per_s": 5.4, "lifetime_ps": 120, "percent_of_heat": 5.7}, {"branch": 3, "at": "q = (1/17, 0, 1/9)", "equivalent_wavevectors": 6, "frequency_cm-1": 42, "speed_km_per_s": 5.3, "lifetime_ps": 67, "percent_of_heat": 2.7}, {"branch": 3, "at": "q = (0, 0, 1/9)", "equivalent_wavevectors": 2, "frequency_cm-1": 28, "speed_km_per_s": 5.3, "lifetime_ps": 160, "percent_of_heat": 2.5}, {"branch": 1, "at": "q = (0, 1/17, 1/9)", "equivalent_wavevectors": 6, "frequency_cm-1": 23, "speed_km_per_s": 2.9, "lifetime_ps": 200, "percent_of_heat": 2.5}, {"branch": 1, "at": "q = (1/17, 0, 1/9)", "equivalent_wavevectors": 6, "frequency_cm-1": 23, "speed_km_per_s": 3.0, "lifetime_ps": 170, "percent_of_heat": 2.1}, {"branch": 2, "at": "q = (0, 1/17, 1/9)", "equivalent_wavevectors": 6, "frequency_cm-1": 23, "speed_km_per_s": 2.9, "lifetime_ps": 160, "percent_of_heat": 2.0}, {"branch": 1, "at": "q = (1/17, 0, 0)", "equivalent_wavevectors": 6, "frequency_cm-1": 16, "speed_km_per_s": 2.8, "lifetime_ps": 130, "percent_of_heat": 1.7}, {"branch": 3, "at": "q = (0, 1/17, 1/9)", "equivalent_wavevectors": 6, "frequency_cm-1": 43, "speed_km_per_s": 5.3, "lifetime_ps": 38, "percent_of_heat": 1.5}], "heat_capacity_weighted_anharmonic_linewidth_percent_of_frequency": 1.7, "cubic_forces_at_classical_thermal_displacements_percent_of_harmonic": 14, "four_phonon_percent_of_heat_carrying_phonons_scattering": 4, "tunnelling_percent_of_conductivity": 1}, "measured": ["Measured: thermal conductivity 0.05 W/(cm K) (hexagonal, single crystal).", "Measured: thermal conductivity 0.05 W/(cm K), or 5 W/(m K) (hexagonal, single crystal)."], "ground_state": {"method": "r²SCAN", "program": "dft", "energy_above_hull_meV_per_atom": 0, "magnetic_order": "none"}, "notes_on_the_results": {"notes": ["The conductivity would be 4% higher without four-phonon scattering, and 1% lower in the relaxation-time approximation.", "Our own correction for the longest sound waves, which phono3py's mesh samples poorly, gives 10% of the conductivity.", "By the fitted force constants, the lowest optical mode at Γ is 104 cm⁻¹, moving the atoms mostly perpendicular to c, with 99% of its kinetic energy on La; and the lowest mode of the waves that double the cell, at A, is 63 cm⁻¹, moving the atoms mostly perpendicular to c, with 92% of its kinetic energy on La.", "A separate calculation of its harmonic spectrum, by frozen waves, found no imaginary mode at its own wavevectors."]}, "run_times": {"this_property": ["Drawing of randomly displaced supercells: 1 s on 4 vCPUs (AMD EPYC).", "r²SCAN single point, 116 runs: from 7 s (20 atoms, 6 k-points) to 23 s (30 atoms, 12 k-points) on 4 vCPUs (AMD EPYC), summing to 24 min.", "r²SCAN single point, 2 runs (30 atoms, 18 k-points): 14 s each on 16 vCPUs (AMD EPYC).", "r²SCAN DFPT permittivity and Born charges with their ground state (5 atoms, 144 k-points, further k-points of its own for the field's response): 10 s on 4 vCPUs (AMD EPYC).", "phono3py and FourPhonon, phonon Boltzmann transport with three-phonon scattering and randomly sampled four-phonon processes, after a fit of force constants to given forces (5 atoms, 2,601 three-phonon q-points): 3.2 min on 16 vCPUs (AMD EPYC).", "Together these used 2.6 vCPU-hours."]}}